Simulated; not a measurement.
{"formula": "NaBiSe2", "space_group": "R-3m", "property": "refractive index and optical absorption", "method": {"name": "r²SCAN with spin–orbit coupling, by independent particles, with the shift that would give HSE06's gap without the coupling, and without excitons, local fields or phonons", "program": "dft", "known_error": "In our tests it missed 15 measured gaps of compounds of Tl, Pb or Bi by 0.4 eV on average, mostly too low, and eight refractive indices were 4% too high."}, "notes": ["Each transition is smeared by 0.1 eV, which limits how well an onset is placed.", "The remaining notes are on the crystal's structure and ground state.", "Without spin–orbit coupling, the gap in r²SCAN+rVV10 of a compound of Pb, Bi or Po can be far wider than the real one, as it is in PbTe and Bi₂Te₃.", "With spin–orbit coupling a gap in r²SCAN+rVV10 is usually too narrow, so it needn't be nearer the real one than the gap without."], "caution": "The crystal's structure or ground state is in some doubt; see the notes after the results.", "structure": {"cell": {"a": 4.177, "c": 20.964}, "sites": [["Na", "3a", 0, 0, 0], ["Bi", "3b", 0, 0, 0.5], ["Se", "6c", 0, 0, 0.2475]], "relaxed_in": "r²SCAN+rVV10", "starting_structure": "a calculated one from the Materials Project"}, "values": {"refractive_index_at_long_wavelengths": 3.38, "electronic_permittivity": 11.4, "refractive_index_at_589_nm": 3.94, "refractive_index_at_589_nm_by_polarisation": {"across c": 4.12, "along c": 3.62}, "birefringence_at_long_wavelengths": 0.369, "birefringence_at_589_nm": 0.495, "abbe_number": null, "onset_of_direct_absorption_at_1_per_μm_eV": 1.29, "onset_above_band_gap_eV": 0.18, "onset_of_direct_absorption_at_10_per_μm_eV": 1.76, "direct_absorption_at_589_nm_per_μm": 19, "efficiency_of_an_ideal_solar_cell_0.5_μm_thick_by_direct_absorption_percent": 27.4}, "ground_state": {"method": "r²SCAN+rVV10", "program": "dft", "energy_above_hull_meV_per_atom": 0, "magnetic_order": "none"}, "notes_on_the_results": {"notes": ["Every transition is moved up by 0.23 eV, which without the coupling would make the least direct gap 1.83 eV, as in HSE06. The coupling narrows r²SCAN's least direct gap by 0.62 eV, to 0.98 eV, which the shift makes 1.21 eV. It narrows r²SCAN's band gap by 0.59 eV, and the same change turns the 1.70 eV in HSE06 into 1.11 eV.", "The polarisations' onsets lie close together: their spread, from where one reaches 1 per μm to where all do, is 0.06 eV.", "Up to 8 eV, the mean ε₂, smoothed by 0.1 eV, has peaks of 19 at 3.2 eV and 15 at 4.5 eV.", "Light of 589 nm lies above the direct gap, so the index there is the real part of a complex one, which we haven't tested and which can change fast with the wavelength. The mean index doesn't rise from 656 nm to 486, where it is 4.16 and 4.01, so it has no Abbe number.", "Sunlight (AM1.5G) offers 44.0 mA/cm² above the band gap of 1.11 eV, of which a film 500 nm thick on a mirror, with no reflection at its front, absorbs 36.6 by direct transitions. With only the radiative loss of a perfect absorber with that gap, a film's efficiency would be 27.4%.", "Without the coupling, by the same functional and shift, absorption would reach 1 per μm at 2.13 eV, which is 0.43 eV above its band gap of 1.70 eV; the spread between polarisations would be 0.32 eV; at 589 nm the absorption would be 0.86 per μm and the index 3.82; a film's efficiency would be 17.7%.", "The remaining notes are on the crystal's structure and ground state.", "Learned potentials relaxed some other structures of this formula and put them higher, and DFT didn't calculate them, so one may still be lower."]}, "run_times": {"this_property": ["r²SCAN single point, 2 runs (4 atoms): 4 s (108 k-points) and 7 s (392 k-points) on 4 vCPUs (AMD EPYC).", "r²SCAN single point with band energies, 3 runs (4 atoms, 108 k-points): from 3 s (bands at 30 k-points) to 5 s (bands at 23 k-points) on 4 vCPUs (AMD EPYC), summing to 12 s.", "HSE06 single point with band energies (4 atoms, 196 k-points, bands at 1 k-point): 19 s on 16 vCPUs (Intel Xeon).", "r²SCAN+SOC single point with band energies (4 atoms, 108 k-points, with a search for the band edges over many further k-points): 6 s on 16 vCPUs (AMD EPYC).", "r²SCAN+SOC single point with independent-particle optics (4 atoms, 392 k-points, 25,088-point k-mesh for the optics, 96 bands): 4.2 min on 16 vCPUs (AMD EPYC).", "r²SCAN single point with independent-particle optics (4 atoms, 392 k-points, 25,088-point k-mesh for the optics, 48 bands): 36 s on 16 vCPUs (AMD EPYC).", "r²SCAN single point with independent-particle optics (4 atoms, 196 k-points, 48 bands, k·p interpolation between the k-points): 11 s on 4 vCPUs (AMD EPYC).", "Together these used 86 vCPU-minutes."]}}